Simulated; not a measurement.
{"formula": "C30H28Cl2N4O2Pt", "space_group": "P-1", "property": "electric field gradients and quadrupole couplings", "method": {"name": "r²SCAN+rVV10", "program": "dft", "known_error": "In our tests on 74 crystals, 83 quadrupole couplings of various elements lay typically 10% from the measured ones, and within 25% four times in five, though small ones can be far off."}, "notes": ["The gradients are for atoms at rest. Vzz is the tensor's principal value of largest size. A coupling is the size of eQVzz/h, for the isotope's tabulated quadrupole moment Q (Stone, IAEA, INDC(NDS)-0833, 2021). A site's number counts its element's sites in the structure's order.", "Spin–orbit coupling is left out, which can move the gradients at and beside Pt. In our tests it moved some heavy elements' by next to nothing, and Bi's in Bi₂Se₃ by over half.", "Our tests had no ²H, and no ¹⁴N in a molecule. Where water or a CH₃, NH₃ or NH₄ group turns, a measured coupling is an average, and can be far smaller.", "The remaining notes are on the crystal's structure and ground state.", "In a crystal of molecules, the gap in r²SCAN+rVV10 was typically 35 to 45% narrower than by G₀W₀ in our tests.", "With spin–orbit coupling a gap in r²SCAN+rVV10 is usually too narrow, so it needn't be nearer the real one than the gap without."], "caution": "Some of these results are doubtful; see the notes after them.", "structure": {"cell": {"a": 8.742, "b": 8.989, "c": 10.055, "alpha": 64.59, "beta": 72.79, "gamma": 68.93}, "sites": [["N", "2i", 0.1693, 0.0075, 0.8151], ["N", "2i", 0.357, 0.1361, 0.6197], ["H", "2i", 0.0076, 0.8012, 0.6984], ["H", "2i", 0.0734, 0.7089, 0.9706], ["H", "2i", 0.114, 0.5967, 0.2852], ["H", "2i", 0.1307, 0.3925, 0.076], ["H", "2i", 0.1694, 0.2646, 0.7504], ["H", "2i", 0.2056, 0.0974, 0.4575], ["H", "2i", 0.2751, 0.5904, 0.6519], ["H", "2i", 0.3272, 0.4891, 0.445], ["H", "2i", 0.3746, 0.6538, 0.1711], ["H", "2i", 0.406, 0.2136, 1.0037], ["H", "2i", 0.3996, 0.8946, 0.3664], ["H", "2i", 0.4305, 0.3357, 0.2792], ["H", "2i", 0.4507, 0.285, 0.6674], ["H", "2i", 0.462, 0.0781, 0.8091], ["Pt", "1a", 0, 0, 0], ["C", "2i", 0.032, 0.7548, 0.6087], ["C", "2i", 0.058, 0.2421, 0.5975], ["C", "2i", 0.0879, 0.1862, 0.4802], ["C", "2i", 0.0922, 0.6422, 0.3752], ["C", "2i", 0.1819, 0.6379, 0.5817], ["C", "2i", 0.185, 0.1748, 0.6978], ["C", "2i", 0.1944, 0.6291, 0.9405], ["C", "2i", 0.2115, 0.5819, 0.465], ["C", "2i", 0.2264, 0.4525, 0.9986], ["C", "2i", 0.2875, 0.8907, 0.775], ["C", "2i", 0.3184, 0.7058, 0.8404], ["C", "2i", 0.3817, 0.3516, 0.958], ["C", "2i", 0.4747, 0.1497, 0.6882], ["C", "2i", 0.4743, 0.6038, 0.7988], ["C", "2i", 0.5052, 0.4273, 0.8583], ["O", "2i", 0.3944, 0.9518, 0.6517], ["Cl", "2i", 0.1982, 0.009, 0.1042]], "relaxed_in": "r²SCAN+rVV10", "starting_structure": "a measured one from the Crystallography Open Database"}, "values": {"sites": {"N1": {"Vzz_1e21_V_per_m2": 4.16, "asymmetry": 0.41, "isotope": "14N", "quadrupole_coupling_size_MHz": 2.06, "highest_NQR_line_MHz": 1.75}, "N2": {"Vzz_1e21_V_per_m2": -15.1, "asymmetry": 0.85, "isotope": "14N", "quadrupole_coupling_size_MHz": 7.45, "highest_NQR_line_MHz": 7.16}, "H1": {"Vzz_1e21_V_per_m2": 2.82, "asymmetry": 0.05, "isotope": "2H", "quadrupole_coupling_size_MHz": 0.195, "highest_NQR_line_MHz": 0.149}, "H2": {"Vzz_1e21_V_per_m2": 2.76, "asymmetry": 0.07, "isotope": "2H", "quadrupole_coupling_size_MHz": 0.191, "highest_NQR_line_MHz": 0.146}, "H3": {"Vzz_1e21_V_per_m2": 2.84, "asymmetry": 0.08, "isotope": "2H", "quadrupole_coupling_size_MHz": 0.196, "highest_NQR_line_MHz": 0.151}, "H4": {"Vzz_1e21_V_per_m2": 2.87, "asymmetry": 0.05, "isotope": "2H", "quadrupole_coupling_size_MHz": 0.198, "highest_NQR_line_MHz": 0.151}, "H5": {"Vzz_1e21_V_per_m2": 2.61, "asymmetry": 0.04, "isotope": "2H", "quadrupole_coupling_size_MHz": 0.18, "highest_NQR_line_MHz": 0.137}, "H6": {"Vzz_1e21_V_per_m2": 2.9, "asymmetry": 0.07, "isotope": "2H", "quadrupole_coupling_size_MHz": 0.2, "highest_NQR_line_MHz": 0.153}, "H7": {"Vzz_1e21_V_per_m2": 2.87, "asymmetry": 0.06, "isotope": "2H", "quadrupole_coupling_size_MHz": 0.199, "highest_NQR_line_MHz": 0.152}, "H8": {"Vzz_1e21_V_per_m2": 2.88, "asymmetry": 0.07, "isotope": "2H", "quadrupole_coupling_size_MHz": 0.199, "highest_NQR_line_MHz": 0.153}, "H9": {"Vzz_1e21_V_per_m2": 2.81, "asymmetry": 0.06, "isotope": "2H", "quadrupole_coupling_size_MHz": 0.194, "highest_NQR_line_MHz": 0.148}, "H10": {"Vzz_1e21_V_per_m2": 2.84, "asymmetry": 0.04, "isotope": "2H", "quadrupole_coupling_size_MHz": 0.196, "highest_NQR_line_MHz": 0.149}, "H11": {"Vzz_1e21_V_per_m2": 2.8, "asymmetry": 0.05, "isotope": "2H", "quadrupole_coupling_size_MHz": 0.194, "highest_NQR_line_MHz": 0.148}, "H12": {"Vzz_1e21_V_per_m2": 2.81, "asymmetry": 0.07, "isotope": "2H", "quadrupole_coupling_size_MHz": 0.194, "highest_NQR_line_MHz": 0.149}, "H13": {"Vzz_1e21_V_per_m2": 2.78, "asymmetry": 0.06, "isotope": "2H", "quadrupole_coupling_size_MHz": 0.192, "highest_NQR_line_MHz": 0.147}, "H14": {"Vzz_1e21_V_per_m2": 2.63, "asymmetry": 0.06, "isotope": "2H", "quadrupole_coupling_size_MHz": 0.182, "highest_NQR_line_MHz": 0.139}, "Pt": {"Vzz_1e21_V_per_m2": null}, "C1": {"Vzz_1e21_V_per_m2": 3.11, "asymmetry": 0.06}, "C2": {"Vzz_1e21_V_per_m2": 2.25, "asymmetry": 0.7}, "C3": {"Vzz_1e21_V_per_m2": 2.9, "asymmetry": 0.14}, "C4": {"Vzz_1e21_V_per_m2": 2.75, "asymmetry": 0.22}, "C5": {"Vzz_1e21_V_per_m2": 3.01, "asymmetry": 0.13}, "C6": {"Vzz_1e21_V_per_m2": 2.88, "asymmetry": 0.82}, "C7": {"Vzz_1e21_V_per_m2": 3.29, "asymmetry": 0.22}, "C8": {"Vzz_1e21_V_per_m2": 2.8, "asymmetry": 0.18}, "C9": {"Vzz_1e21_V_per_m2": 3.11, "asymmetry": 0.06}, "C10": {"Vzz_1e21_V_per_m2": -3.08, "asymmetry": 0.33}, "C11": {"Vzz_1e21_V_per_m2": -1.92, "asymmetry": 0.68}, "C12": {"Vzz_1e21_V_per_m2": 3.71, "asymmetry": 0.02}, "C13": {"Vzz_1e21_V_per_m2": 2.86, "asymmetry": 0.13}, "C14": {"Vzz_1e21_V_per_m2": 3.23, "asymmetry": 0.22}, "C15": {"Vzz_1e21_V_per_m2": 3.22, "asymmetry": 0.06}, "O": {"Vzz_1e21_V_per_m2": 19.2, "asymmetry": 0.77, "isotope": "17O", "quadrupole_coupling_size_MHz": 11.9, "highest_NQR_line_MHz": 3.26}, "Cl": {"Vzz_1e21_V_per_m2": 21.7, "asymmetry": 0.12, "Vzz_axis": "towards a neighbouring Pt", "isotope": "35Cl", "quadrupole_coupling_size_MHz": 43.0, "highest_NQR_line_MHz": 21.5}}}, "ground_state": {"method": "r²SCAN+rVV10", "program": "dft", "energy_above_hull_meV_per_atom": 260, "magnetic_order": "none"}, "notes_on_the_results": {"notes": ["In 10²¹ V/m², Vzz comes out as −12.7 (asymmetry 0.24) at Pt. That isn't given as a value, since it's what is left of large parts that cancel, on which our codes have disagreed.", "By Löwdin's projections, Cl's p orbital along the axis of Vzz holds 1.60 electrons, and the two across it 1.96 each on average. These counts move charge from anions to cations, so they compare only between sites with like neighbours, and to about 0.03 electron. In our tests such counts followed large changes of a gradient, but not always those of about 10%.", "Where the asymmetry is near 1, Vzz's sign and axis say little."]}, "run_times": {"this_property": ["r²SCAN+rVV10 single point with electric field gradients (67 atoms, 80 k-points): 28 s on 16 vCPUs (AMD EPYC).", "r²SCAN+rVV10 single point (67 atoms, 80 k-points): 42 s on 16 vCPUs (AMD EPYC).", "Together these used 19 vCPU-minutes."]}}